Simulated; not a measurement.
{"formula": "Na2AgInI6", "space_group": "R3", "property": "Bader charges", "method": {"name": "r²SCAN+rVV10, with Bader's analysis of the density", "program": "our DFT code", "known_error": "In our tests on over 100 crystals, our DFT code's and VASP's mean charges of an element differed by 0.01 e in the median, and by about 0.3 e at most, in perchlorates, where our DFT code's match a calculation with all the electrons."}, "notes": ["Sites are numbered by element in the order of the structure's list, and are given only where an element's atoms differ by 0.05 e or more.", "A Bader charge is not an oxidation state: in a salt it's usually smaller, and in an alloy it also counts how the atoms share the space.", "Our own script averages the atoms' charges, and gives any maximum of the density on a bond between two like atoms of a non-metal or metalloid to those atoms.", "The values leave out spin–orbit coupling.", "The remaining notes are on the crystal's structure and ground state.", "r²SCAN+rVV10 puts Cu's and Ag's filled d levels too high, so such a compound's gap is typically 1 to 2 eV too narrow, and can close.", "With spin–orbit coupling a gap in r²SCAN+rVV10 is usually too narrow, so it needn't be nearer the real one than the gap without."], "caution": "The crystal's structure or ground state is in some doubt; see the notes after the results.", "values": {"mean_charges_e": {"Na": 0.86, "Ag": 0.36, "In": 1.23, "I": -0.55}, "charges_of_unlike_sites_e": {"I1": -0.51, "I2": -0.59}, "mean_basin_volumes_Å3": {"Na": 9.9, "Ag": 27.1, "In": 18.0, "I": 49.5}}, "structure": {"cell": {"a": 7.749, "c": 20.93}, "sites": [["Na", "3a", 0, 0, 0], ["Na", "3a", 0, 0, 0.4822], ["Ag", "3a", 0, 0, 0.2091], ["In", "3a", 0, 0, 0.8021], ["I", "9b", -0.0031, 0.6966, 0.8937], ["I", "9b", 0.0321, 0.3422, 0.3955]], "relaxed_in": "r²SCAN+rVV10", "starting_structure": "a calculated one from the Alexandria database"}, "ground_state": {"method": "r²SCAN+rVV10", "program": "our DFT code", "energy_above_hull_meV_per_atom": 33, "magnetic_order": "none"}, "notes_on_the_results": {"notes": ["The remaining notes are on the crystal's structure and ground state.", "Started from a learned potential's guess instead, DFT relaxes the crystal into another form, with space group R3 and 35.61 Å³ per atom, which is 9 meV per atom lower, and which the energy above the hull doesn't count."]}, "run_times": {"this_property": ["Our DFT code, r²SCAN+rVV10 single point with Bader charges (10 atoms, 5×5×5 k-mesh): 43 s on 4 vCPUs (Intel Xeon)."]}}